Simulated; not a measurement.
{"material": "amorphous Si₂₁Se₇₉", "family": "infrared chalcogenide glasses", "design": {"base": "Se", "second": "Si", "second_percent": 21, "third": null, "third_percent": 0, "fourth": null, "fourth_percent": 0}, "nominal_atomic_percent": {"Se": 79.0, "Si": 21.0}, "method": "One cell of this glass, which learned potentials quenched from the melt and DFT then relaxed. One cell's values scatter about the glass's. The melts were cooled under a load, which was chosen to bring six trial glasses near their measured densities. So fast a quench leaves more disorder than a real glass has, and the composition may really crystallise or unmix. VASP then calculated the cells in r²SCAN+rVV10 at one k-point, without spin. A cell counts as relaxed if no force is over 0.15 eV/Å. A learned potential proposes how the ions follow a strain or a field, and directions in which it slides are pinned. That can leave one cell's modulus a fifth too high. The moduli are Voigt's averages, an upper bound. Neighbours are counted within 0.4 Å of the sum of their covalent radii but not across four-membered rings, and their means are over the atoms. The mean bond length averages each kind of bond's median. The formation energy is from the elements' crystals and molecules, whose runs had their own cutoff and k-meshes, with no correction. The electrons' responses are plain r²SCAN's. The spectrum is of independent electrons on a finer mesh, with the empty bands raised by HSE06's shift. Tauc's line is fitted where α is 100,000 to 400,000 per cm. The index is at 1550 nm, from that spectrum alone. The index leaves out the defects' absorption, below the Tauc gap or under 0.25 eV in r²SCAN. A nearly gapless cell's index can be a fifth from the others'.", "check_against_measurements": {"summary": "Against measurements on chalcogenide films and glasses, this method's mean error, and its root-mean-square error in a change, were: density 3% low and 4% (32 cases, and 1 with no value); Young's modulus 14% low and 20% (32 cases); index 7% high and 11% (18 cases); dielectric constant κ 4% high and 24% (8 cases, and 2 with no value); Tauc gap 22% low and 29% (27 cases). Over amorphous materials of all sorts, they were 1% high and 2% for 50 bond lengths, and 1% high and 13% for 53 coordination numbers. Between like materials the Tauc gap did no better than predicting no change. There were too few cases to judge dielectric constant κ. No formation energy or thermal conductivity was compared.", "properties": {"density": {"bar": "met", "least_change_taken_as_resolved": "10%"}, "Young's modulus": {"bar": "missed, with an error in a change of 20%, against a bar of 13% and 44% for predicting no change", "least_change_taken_as_resolved": "22%"}, "refractive index": {"bar": "missed, with an error in a change of 11%, against a bar of 3.5% and 22% for predicting no change", "least_change_taken_as_resolved": "13%"}, "mean bond length": {"bar": "missed, with an error in a change of 2.7% among films, against a bar of 2% and 22% for predicting no change", "least_change_taken_as_resolved": "4%"}, "mean coordination number": {"bar": "missed, with an error in a change of 13% (15% among films), against a bar of 10% and 69% for predicting no change", "least_change_taken_as_resolved": "17%"}}, "failed": {"Tauc gap, between like materials": "an error in a change of 29%, against a bar of 9% and 24% for predicting no change"}}, "atoms_in_the_cell": {"Se": 79, "Si": 21}, "density_g_per_cm3": 3.705, "youngs_modulus_gpa": 12.522, "mean_coordination": 2.42, "mean_bond_length_angstrom": 2.312, "formation_energy_ev_per_atom": -0.234, "static_dielectric_constant": 6.341, "refractive_index": 2.269, "bulk_modulus_gpa": 9.945, "shear_modulus_gpa": 4.853, "electronic_dielectric_constant": 5.262, "hse06_gap_between_levels_at_gamma_ev": 2.073, "failures": [], "structure_from_the_learned_potential": {"cubic_cell_side_angstrom": 14.587, "positions_angstrom": {"Se": [[1.812, 3.834, 8.346], [13.74, 5.002, 2.507], [9.553, 7.405, 1.787], [9.923, 1.517, 2.366], [6.283, 6.322, 10.735], [12.011, 1.524, 13.817], [6.402, 3.046, 6.339], [4.219, 5.856, 3.563], [8.659, 0.6, 12.695], [11.699, 12.365, 12.83], [4.453, 9.861, 6.262], [0.296, 14.156, 12.412], [5.626, 13.771, 10.519], [2.451, 12.426, 9.996], [12.518, 8.927, 6.045], [9.445, 9.063, 7.729], [5.804, 1.22, 1.073], [2.046, 1.127, 0.93], [0.7, 10.35, 3.216], [1.347, 6.954, 5.649], [8.713, 3.125, 6.02], [10.899, 0.319, 4.23], [0.837, 2.802, 14.449], [12.389, 10.467, 9.624], [10.573, 11.112, 1.715], [2.736, 12.797, 1.846], [12.143, 8.72, 13.825], [2.362, 8.276, 12.071], [0.043, 1.158, 3.914], [14.117, 3.16, 11.165], [9.961, 3.562, 11.347], [12.873, 5.026, 6.073], [1.016, 10.028, 7.767], [10.391, 1.132, 8.542], [7.069, 7.9, 4.522], [13.598, 13.44, 1.419], [9.381, 13.032, 1.063], [6.024, 5.19, 8.625], [9.214, 5.458, 6.146], [2.828, 1.523, 11.029], [4.879, 6.812, 7.378], [14.096, 7.157, 9.017], [4.031, 0.784, 14.224], [2.083, 6.943, 0.625], [11.743, 0.344, 10.325], [11.834, 4.467, 1.357], [5.503, 7.797, 13.586], [1.084, 14.013, 5.176], [10.88, 12.349, 6.682], [3.476, 4.601, 12.62], [2.594, 5.127, 2.037], [5.302, 9.904, 10.278], [4.491, 9.696, 2.591], [3.158, 7.14, 8.995], [7.186, 7.614, 2.184], [6.249, 2.686, 10.599], [3.836, 0.416, 7.518], [9.172, 12.273, 9.766], [10.224, 7.159, 10.894], [6.975, 3.938, 13.727], [11.078, 5.485, 7.514], [7.609, 14.29, 6.944], [6.79, 12.105, 6.85], [8.958, 10.087, 13.045], [12.604, 1.636, 5.03], [13.392, 7.283, 3.074], [6.091, 4.565, 3.042], [6.139, 13.928, 2.488], [9.227, 6.444, 14.26], [1.266, 2.928, 6.188], [7.113, 12.377, 1.044], [0.409, 10.915, 14.042], [7.23, 11.646, 4.527], [8.528, 8.397, 9.759], [4.239, 11.4, 13.233], [10.118, 3.758, 2.859], [0.193, 0.417, 8.608], [3.465, 11.887, 5.427], [5.633, 2.557, 4.162]], "Si": [[14.112, 1.657, 12.922], [5.826, 9.835, 4.432], [13.521, 9.182, 8.118], [13.646, 7.068, 5.339], [7.986, 2.692, 12.098], [1.66, 0.804, 6.906], [9.537, 13.678, 7.986], [0.677, 11.872, 1.511], [1.045, 2.198, 9.756], [5.656, 4.468, 11.933], [3.567, 14.39, 9.711], [10.922, 10.628, 14.098], [4.433, 11.894, 11.002], [3.442, 6.758, 13.395], [13.696, 12.78, 13.828], [2.856, 11.112, 3.366], [1.347, 7.762, 7.784], [4.388, 9.339, 12.292], [10.488, 10.966, 8.452], [10.658, 1.473, 11.978], [10.105, 8.121, 12.966]]}}, "structure_relaxed_by_dft": {"cubic_cell_side_angstrom": 14.519, "positions_angstrom": {"Se": [[2.029, 3.866, 8.318], [13.618, 4.818, 2.517], [9.572, 7.433, 2.013], [9.71, 1.46, 2.349], [6.236, 6.357, 10.603], [11.999, 1.594, 13.726], [6.35, 3.181, 6.164], [4.211, 5.839, 3.379], [8.637, 0.602, 12.584], [11.591, 12.292, 12.792], [4.316, 9.86, 6.483], [0.251, 14.043, 12.242], [5.658, 13.701, 10.371], [2.488, 12.383, 9.738], [12.411, 8.696, 6.139], [9.272, 9.0, 7.779], [5.86, 1.19, 1.052], [2.114, 0.907, 0.8], [0.551, 10.36, 3.263], [1.376, 6.848, 5.753], [8.685, 3.138, 6.079], [10.928, 0.195, 4.066], [0.87, 2.681, 14.413], [12.262, 10.322, 9.657], [10.598, 11.106, 1.809], [2.8, 12.591, 1.822], [12.036, 8.631, 13.859], [2.283, 8.223, 11.943], [0.055, 1.44, 3.789], [14.131, 3.172, 11.069], [9.968, 3.521, 11.186], [12.886, 4.867, 6.359], [0.964, 9.922, 7.797], [10.461, 1.106, 8.454], [6.865, 7.726, 4.652], [13.61, 13.489, 1.377], [9.355, 12.974, 1.098], [6.168, 5.368, 8.43], [9.256, 5.458, 6.066], [2.853, 1.46, 10.945], [4.754, 6.833, 7.194], [14.063, 7.058, 9.164], [4.133, 0.681, 14.094], [1.955, 6.762, 0.517], [11.789, 0.319, 10.247], [11.614, 4.474, 1.427], [5.382, 7.76, 13.541], [1.124, 14.185, 4.946], [10.876, 12.217, 6.607], [3.427, 4.531, 12.435], [2.553, 4.989, 1.966], [5.277, 9.838, 10.194], [4.24, 9.392, 2.86], [3.251, 7.15, 9.023], [7.428, 8.351, 2.39], [6.271, 2.694, 10.353], [3.887, 0.536, 7.367], [9.162, 12.258, 9.696], [9.942, 7.078, 11.017], [6.941, 3.961, 13.494], [10.989, 5.503, 7.587], [7.645, 14.268, 6.811], [6.671, 12.147, 6.811], [8.837, 10.024, 13.194], [12.473, 1.643, 4.916], [13.382, 7.073, 3.199], [6.109, 4.636, 2.772], [6.11, 13.808, 2.468], [9.043, 6.412, 14.47], [1.411, 3.13, 6.127], [7.095, 12.287, 1.008], [0.339, 10.834, 13.995], [7.145, 11.429, 4.557], [8.467, 8.621, 9.914], [4.138, 11.393, 13.079], [9.982, 3.66, 2.954], [0.216, 0.53, 8.419], [3.378, 11.867, 5.486], [5.812, 2.629, 3.945]], "Si": [[14.092, 1.636, 12.808], [5.663, 9.681, 4.641], [13.426, 9.034, 8.191], [13.61, 6.864, 5.465], [7.967, 2.678, 11.906], [1.714, 0.959, 6.746], [9.554, 13.602, 7.882], [0.667, 11.822, 1.514], [1.126, 2.224, 9.651], [5.603, 4.442, 11.699], [3.618, 14.351, 9.532], [10.865, 10.57, 14.124], [4.419, 11.849, 10.845], [3.357, 6.669, 13.248], [13.609, 12.73, 13.743], [2.751, 11.008, 3.462], [1.356, 7.664, 7.89], [4.307, 9.295, 12.203], [10.433, 10.88, 8.406], [10.658, 1.452, 11.877], [9.956, 8.029, 13.104]]}}, "run_times": ["melt and quench on a learned NEP in LAMMPS, and an anneal on PET-MAD-S 1.6, 6 runs (100 atoms): 1,043 to 1,323 s each on 4 vCPUs (AMD EPYC).", "r²SCAN+rVV10 relaxation in VASP, 6 runs (100 atoms): 426 to 1,752 s each on 16 vCPUs (AMD EPYC, Intel Xeon).", "r²SCAN response to a field in VASP, 4 runs (100 atoms): 963 to 1,831 s each on 16 vCPUs (AMD EPYC, Intel Xeon).", "r²SCAN+rVV10 force constants in VASP, 4 runs (100 atoms): 584 to 815 s each on 16 vCPUs (AMD EPYC).", "r²SCAN+rVV10 elastic constants in VASP, 6 runs (100 atoms): 671 to 1,159 s each on 16 vCPUs (AMD EPYC, Intel Xeon).", "HSE06 levels in VASP, 4 runs (100 atoms): 189 to 225 s each on 16 vCPUs (AMD EPYC, Intel Xeon).", "r²SCAN optical spectrum in VASP, 4 runs (100 atoms): 489 to 670 s each on 16 vCPUs (AMD EPYC, Intel Xeon)."]}